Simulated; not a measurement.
{"formula": "Ba2UO5", "space_group": "C2/c", "property": "effective masses", "method": {"name": "r²SCAN without spin–orbit coupling or phonons, as the bare bands' conductivity masses, averaged over each edge's carriers at 300 K", "program": "The DFT code and BoltzTraP2 26.3.1"}, "notes": ["A carrier's mass is the harmonic mean over directions.", "The distance to the next band is the least at one k-point, among the states within 0.1 eV of the edge.", "A density-of-states mass gives the effective density of states at 300 K, and can lie under the conductivity mass where a band isn't parabolic.", "Values are capped at 50 mₑ. A heavier mass is only rough, and the interpolation's noise can make it far too light.", "In reality an actinide's 5f bands are much changed by spin–orbit coupling and by correlation, which are left out, so the figures for any edge that is made of them are only a rough guide.", "Coordinates of k are in the reciprocal axes of the conventional cell.", "The remaining notes are on the crystal's structure and ground state.", "Where empty 5f levels set the gap, that in r²SCAN can be far narrower than a hybrid functional's, and we haven't tested it against measurement.", "With spin–orbit coupling a gap in r²SCAN is usually too narrow, so it needn't be nearer the real one than the gap without."], "caution": "Some of these results are doubtful; see the notes after them.", "values": {"electron_mass_mₑ": 36, "electron_masses_by_direction_mₑ": {"along c": 14, "normal to the bc plane": "over 50", "along b": "over 50"}, "electron_density_of_states_mass_mₑ": 25, "effective_density_of_conduction_states_at_300_K_per_cm3": 3.2e+21, "conduction_bottom_at": "zone-boundary point k = (0.5, 0.5, 0)", "distance_to_the_next_conduction_band_eV": 0.0, "hole_mass_mₑ": 4.6, "hole_masses_by_direction_mₑ": {"along b": 1.9, "at 9° from c": 14, "at 9° from the normal to the bc plane": 27}, "hole_density_of_states_mass_mₑ": 10, "effective_density_of_valence_states_at_300_K_per_cm3": 8.2e+20, "valence_top_at": "near k = (0, 0.46, 0)", "distance_to_the_next_valence_band_eV": 0.0}, "structure": {"cell": {"a": 12.265, "b": 5.998, "c": 8.452, "beta": 109.87}, "sites": [["Ba", "8f", 0.1676, 0.4662, 0.3322], ["U", "4a", 0, 0, 0], ["O", "4e", 0, 0.1138, 0.25], ["O", "8f", 0.1283, 0.2212, 0.0338], ["O", "8f", 0.1298, 0.2352, 0.5932]], "relaxed_in": "r²SCAN", "starting_structure": "a calculated one from the Alexandria database"}, "ground_state": {"method": "r²SCAN", "program": "dft", "energy_above_hull_meV_per_atom": 0, "magnetic_order": "none"}, "notes_on_the_results": {"notes": ["Electrons, whose edge lies at the zone-boundary point k = (0.5, 0.5, 0): 13.5 mₑ along c, 220 normal to the bc plane and 280 along b, with a harmonic mean of 36.4. Their density-of-states mass, with all bands and valleys, is 25.2 mₑ. At the edge's own wavevector, the next band lies 0.10 eV higher. Among the states within 0.1 eV of the edge, that vertical distance falls to zero.", "The valence band comes within 0.02 eV of its top at the zone-boundary point k = (0.5, 0.5, 0) too."], "on_the_method": {"known_error": "We have no test on bands as narrow as its electrons' and holes', whose masses depend strongly on the functional, and whose real carriers often hop as small polarons."}}, "run_times": {"this_property": ["r²SCAN single point with band energies, 5 runs (16 atoms, 36 k-points): from 4 s (bands at 58 k-points) to 29 s (bands at 320 k-points) on 16 vCPUs, summing to 62 s.", "r²SCAN single point with band energies (16 atoms, 36 k-points, bands at 1 k-point): 16 s on 4 vCPUs (Intel Xeon).", "BoltzTraP2, band interpolation and Boltzmann transport (16 atoms, 7 bands, 587 irreducible k-points): 10 s on 4 vCPUs (Intel Xeon).", "Together these used 18 vCPU-minutes."]}}